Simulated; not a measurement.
{"formula": "Ag2Ir3O8", "space_group": "C2/m", "property": "Bader charges", "method": {"name": "r²SCAN, with Bader's analysis of the density", "program": "our DFT code", "known_error": "In our tests on over 100 crystals, our DFT code's and VASP's mean charges of an element differed by 0.01 e in the median, and by about 0.3 e at most, in perchlorates, where our DFT code's match a calculation with all the electrons."}, "notes": ["Sites are numbered by element in the order of the structure's list, and are given only where an element's atoms differ by 0.05 e or more.", "A Bader charge is not an oxidation state: in a salt it's usually smaller, and in an alloy it also counts how the atoms share the space.", "Our own script averages the atoms' charges, and gives any maximum of the density on a bond between two like atoms of a non-metal or metalloid to those atoms.", "Electrons between the atoms, as in an electride, count as an atom's unless the density has a maximum there.", "The values leave out spin–orbit coupling.", "The remaining notes are on the crystal's structure and ground state.", "Without a U, r²SCAN can turn an insulating oxide or halide with moments into a metal.", "r²SCAN can give a metal moments that are too large, or that the real one lacks, and can choose the wrong order."], "caution": "The crystal's structure or ground state is in some doubt; see the notes after the results.", "structure": {"cell": {"a": 10.456, "b": 6.224, "c": 5.331, "beta": 101.18}, "sites": [["Ag", "4i", 0.3025, 0, 0.9373], ["Ir", "2a", 0, 0, 0], ["Ir", "4h", 0, 0.2573, 0.5], ["O", "4i", 0.0966, 0, 0.6994], ["O", "4i", 0.3955, 0, 0.3462], ["O", "8j", 0.0929, 0.2219, 0.2243]], "relaxed_in": "r²SCAN", "starting_structure": "a calculated one from the Alexandria database"}, "values": {"mean_charges_e": {"Ag": 0.82, "Ir": 1.87, "O": -0.91}, "charges_of_unlike_sites_e": {"Ir1": 1.8, "Ir2": 1.91, "O1": -0.96, "O2": -0.87, "O3": -0.9}, "mean_basin_volumes_Å3": {"Ag": 18.7, "Ir": 12.3, "O": 12.0}}, "ground_state": {"method": "r²SCAN", "program": "our DFT code", "energy_above_hull_meV_per_atom": 98, "magnetic_order": "antiferromagnetic", "kind_of_order_is_decided_in_this_method": false}, "notes_on_the_results": {"notes": ["The remaining notes are on the crystal's structure and ground state.", "The magnetic order is undecided, since the lowest states are too close to rank with confidence.", "Spin–orbit coupling takes the ground state's density of states at the Fermi level from 0.41 to 0.61 per eV per atom. So large a change may come from a sharp peak, and is then unreliable.", "The moments vanish in a run with spin–orbit coupling, so the magnetic order that is given may exist only without it."]}, "run_times": {"this_property": ["Our DFT code, r²SCAN single point with Bader charges (26 atoms, 256 k-points, spin-polarised): 53 s on 16 vCPUs (AMD EPYC)."]}}